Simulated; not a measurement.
{"formula": "Cs2Ba2(CO3)3", "space_group": "I2_13", "property": "orbital make-up of the electronic states", "method": {"name": "r²SCAN, with Löwdin's projections of the states", "program": "our DFT code", "known_error": "In our tests on 61 crystals, our DFT code and VASP agreed within 0.05 eV on a centre and 1 point on a share nine times in ten, but another choice of orbitals often changes a share by 10 to 60% of itself, and typically moves a centre by 0.1 eV, or by 0.3 for an early metal's d and 0.7 for a metal's p."}, "notes": ["Our DFT code projects the states on free atoms' orbitals, made orthogonal by Löwdin's method, and our own script averages over energy, so counts and shares are approximate.", "A shell's centre is the mean energy of the middle 80% of its filled states, over all its element's atoms, and its marks are the means around their 10% and 90% points. Its count includes its share of the bonds, so a formally empty shell has one too.", "What a shell has below the lowest energy that is counted, as in the 2s bands of N, O and F, is left out, so its count can be short.", "Energies are from the valence-band top, and states are counted down to −12 eV, or −17 for Cs 5p and Ba 5p. A shell may have gaps between its marks, so its centre is a mean and needn't be a level. Weight in a distant band can pull a mark far out, and the centre too.", "The shares of the highest filled and the lowest empty state are means over any states that are degenerate with them. Those within 0.3 eV can differ, since a flatter band nearby can outweigh that state.", "The empty d shell of Ba is projected on for the shares, and not for the counts.", "The empty d shell of Cs isn't projected on, so the other atoms' shares take in part of that weight.", "The d shell of Ba is wide enough to take in part of the neighbours' states, so its weight in the filled states can be too high.", "These states are calculated without spin–orbit coupling, which would split Ba 5p and Cs 5p.", "The remaining notes are on the crystal's structure and ground state.", "The gap in r²SCAN is typically 20 to 30% too narrow, by our tests."], "caution": "Some of these results are doubtful; see the notes after them.", "structure": {"cell": {"a": 10.364}, "sites": [["Cs", "8a", 0.0594, 0.0594, 0.0594], ["Ba", "8a", 0.2902, 0.2902, 0.2902], ["C", "12b", 0.4103, 0, 0.25], ["O", "12b", 0.2851, 0, 0.25], ["O", "24c", 0.0283, 0.1065, 0.7672]], "relaxed_in": "r²SCAN", "starting_structure": "a calculated one from the Materials Project"}, "values": {"filled_shells": {"Cs 5p": {"electrons_per_atom": 5.9, "centre_eV": -7.21, "lower_mark_eV": -7.9, "upper_mark_eV": -5.7}, "Ba 5p": {"electrons_per_atom": 5.9, "centre_eV": -10.56, "lower_mark_eV": -10.7, "upper_mark_eV": -9.0}, "C 2p": {"electrons_per_atom": 1.4, "centre_eV": -5.59, "lower_mark_eV": -7.1, "upper_mark_eV": -5.2}, "O 2p": {"electrons_per_atom": 4.9, "centre_eV": -2.8, "lower_mark_eV": -6.7, "upper_mark_eV": -0.5}}, "shares_within_0.3_eV_of_the_valence_band_top_percent": {"O 2p": 95, "Ba 5d": 3, "the rest": 2}, "shares_within_0.3_eV_of_the_conduction_band_bottom_percent": {"C 2p": 24, "Ba 5d": 21, "O 2p": 12, "the rest": 43}, "shares_of_the_highest_filled_state_percent": {"O 2p": 96, "Ba 5d": 1, "the rest": 2}, "shares_of_the_lowest_empty_state_percent": {"C 2p": 27, "Ba 5d": 24, "O 2p": 13, "the rest": 36}}, "ground_state": {"method": "r²SCAN", "program": "our DFT code", "energy_above_hull_meV_per_atom": 0, "magnetic_order": "none"}, "notes_on_the_results": {"notes": ["The highest energy at which Cs 5p holds most of the states is −6.84 eV, and the next band begins 0.90 eV above that. The highest energy at which Ba 5p holds most of the states is −10.39 eV, and the next band begins 2.35 eV above that.", "The rest of the states lies in shells that aren't named, such as most elements' outer s, or in no orbital, as between the atoms. At the conduction-band bottom it is so large that the named shells are a poor description. Most metals' empty p shells aren't projected on, so their neighbours' counts and shares take in part of that weight."]}, "run_times": {"this_property": ["Our DFT code, r²SCAN single point with density of states, 2 runs (32 atoms, 4×4×4 k-mesh, 8×8×8 k-mesh for the density of states): 57 to 60 s each on 16 vCPUs (AMD EPYC).", "Of these, the runs added for the analysis of the shells (methods run: r²SCAN) used 16 vCPU-minutes.", "Of these, the runs added for the analysis of the band edges (methods run: r²SCAN) used 15 vCPU-minutes.", "A calculation may also rest on runs that weren't added for it."]}}